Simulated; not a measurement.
{"property": "migration barrier of a dopant or an impurity", "host": "BN", "host_structure": "zinc-blende", "guest": "Sb", "defect": "interstitial Sb", "charge": -1, "unpaired_electrons": 0, "choice_of_charge": "A rough first look in r²SCAN tried the charges +5, +3, +1 and −1. This one was taken as the lowest of those over part of the gap. It needn't be the stable one at a given Fermi level.", "definition": "The highest point of the lowest path that was found on which the guest can travel without end in at least one direction, counted from the defect's lowest form (a form is a relaxed local minimum), at a fixed charge and spin. As for diffusion in equilibrium, the path needn't pass through that form, though a guest that starts there has to get out of it first. The guest may take a host atom's site while that atom stays beside it (within 3.3 Å for the lowest form, unless the path has a lower one, and about 4.7 Å on the way, or 0.3 Å more in the larger cell). It leaves out the energy to form the defect, and any trapping at others.", "method": "Plane-wave PAW DFT in our DFT code, on the host's r²SCAN lattice, with the supercell fixed and all atoms free. Forms were relaxed from many starts and joined by climbing-image elastic bands, in r²SCAN at 420 eV, in 128 sites with one mean-value k-point. The search then went on from its low forms and hops in 432 sites with the Γ point. In all it took 226 relaxations and 304 bands in r²SCAN. r²SCAN's barrier is from single points on the deciding structures, at 520 eV with one mean-value k-point. HSE06's adds to each of those the change from r²SCAN to HSE06 in the 128-site cell, where both relaxed the forms and the bands. HSE06 had no search of its own. The barrier has no spin polarisation. Single points at 420 eV, with the searches' k-points, then tested the lowest form and the highest saddle against r²SCAN's triplet and, if that lay under 2.5 eV above, against a start with opposite spins. Warnings about magnetism can come from those. A charged cell has a uniform background, and no correction, which would nearly cancel in a barrier. There is no zero-point, thermal, spin–orbit or added dispersion term.", "known_errors": "Against measured barriers of interstitials, r²SCAN missed 13 in covalent semiconductors, mostly silicon, by 0.11 eV on average (at worst 0.75 too low); 5 of H, Li and He in TiO₂, SnO₂ and In₂O₃ by 0.42 eV on average (at worst 1.15 too low); and 10 loosely measured ones, most in nitrides, by 0.43 eV on average (at worst 1.15 too low). HSE06 did about as well. None was of a halogen or in HfO₂, ZrO₂ or Al₂O₃, and a measured barrier can include trapping or be along a harder direction. The search can miss a lower form or path. A second one, with other random starts and twice the effort, moved 3 of 97 barriers by over 0.1 eV. VASP, on the same structures, came within 0.02 eV of 18 r²SCAN barriers of closed-shell defects in hosts with a gap, on average, and 0.11 at worst.", "migration_barrier_eV": {"r2SCAN": 5.57, "HSE06": 5.65}, "r2SCAN_barrier_is_for_travel": "in all three dimensions", "directions": {"about": "These are r²SCAN's as relaxed, and those by extent count from form A. Directions and planes are in the conventional cell, and stand for their equivalents, which together may span more dimensions than one path does. All but the lowest had a lighter search, and so are upper bounds.", "r2SCAN_barriers_by_extent_of_travel_eV": {"in all three dimensions": 5.65}, "if_it_never_rests_on_a_host_site": {"r2SCAN_barrier_eV": 3.91, "from_a_form_whose_r2SCAN_energy_is_eV": 2.4, "which_is": "Sb 0.8 Å from a site of N, with a displaced N atom 2.5 Å from it. Nearest to the guest are 3 B at 2.10 to 2.16 Å, 3 N at 2.17 to 2.18 Å, 2 B at 2.44 to 2.60 Å and 1 N at 2.51 Å."}}, "path": {"about": "Structures and energies here are r²SCAN's as relaxed, before the final single points, and energies count from form A. A letter stands for all of a form's copies by symmetry, and a hop may be taken either way. Up to five of the lowest forms are listed, with those on the path. Other atoms than those named may lie well off their sites.", "forms": {"A": {"r2SCAN_energy_eV": 0.0, "is": "Sb 0.3 Å from a site of B, with a displaced B atom 2.5 Å from it. Nearest to the guest are 4 N at 1.92 to 2.01 Å and 1 B at 2.06 Å."}, "B": {"r2SCAN_energy_eV": 0.15, "is": "Sb on a site of N, with a displaced N atom 2.6 Å from it. Nearest to the guest are 4 B at 1.94 to 1.97 Å and 1 N at 2.40 Å."}, "C": {"r2SCAN_energy_eV": 0.53, "is": "Sb on a site of B, with a displaced N atom 2.5 Å from it, and a host atom on another element's site. Nearest to the guest are 1 B at 1.85 Å and 3 N at 1.90 to 1.96 Å."}, "D": {"r2SCAN_energy_eV": 0.82, "is": "Sb 0.3 Å from a site of B, with a displaced B atom 2.5 Å from it. Nearest to the guest are 4 N at 1.92 to 2.01 Å and 1 B at 2.05 Å."}, "E": {"r2SCAN_energy_eV": 1.45, "is": "Sb on a site of N, with a displaced N atom 2.6 Å from it. Nearest to the guest are 3 B at 1.99 to 2.01 Å, 2 N at 2.07 to 2.14 Å and 1 N at 2.43 Å."}, "F": {"r2SCAN_energy_eV": 1.71, "is": "Sb on a site of B, with a displaced N atom 3.1 Å from it, and a host atom on another element's site. Nearest to the guest are 1 B at 1.86 Å and 3 N at 1.89 to 1.96 Å."}, "G": {"r2SCAN_energy_eV": 2.16, "is": "Sb on a site of B, with a displaced N atom 2.3 Å from it, and a host atom on another element's site. Nearest to the guest are 1 B at 1.86 Å and 3 N at 1.90 to 1.93 Å."}, "H": {"r2SCAN_energy_eV": 2.4, "is": "Sb 0.8 Å from a site of N, with a displaced N atom 2.5 Å from it. Nearest to the guest are 3 B at 2.10 to 2.16 Å, 3 N at 2.17 to 2.18 Å, 2 B at 2.44 to 2.60 Å and 1 N at 2.51 Å."}, "I": {"r2SCAN_energy_eV": 2.47, "is": "Sb 0.6 Å from a site of N, with a displaced N atom 2.5 Å from it. Nearest to the guest are 4 B at 2.03 to 2.18 Å and 4 N at 2.15 to 2.53 Å."}, "J": {"r2SCAN_energy_eV": 3.1, "is": "Sb 0.6 Å from a site of N, with a displaced B atom 3.8 Å from it. Nearest to the guest are 3 B at 2.06 to 2.07 Å and 3 N at 2.15 to 2.21 Å."}, "K": {"r2SCAN_energy_eV": 3.15, "is": "Sb 0.7 Å from a site of N, with a displaced N atom 2.8 Å from it. Nearest to the guest are 3 B at 2.10 to 2.16 Å, 3 N at 2.16 to 2.19 Å, 1 B at 2.42 Å and 1 N at 2.49 Å."}, "L": {"r2SCAN_energy_eV": 3.31, "is": "Sb 0.7 Å from a site of B, with a displaced B atom 2.7 Å from it. Nearest to the guest are 4 N at 2.00 to 2.22 Å, 2 B at 2.06 to 2.10 Å and 1 B at 2.39 Å."}, "M": {"r2SCAN_energy_eV": 3.38, "is": "Sb 0.7 Å from a site of N, with a displaced N atom 2.7 Å from it. Nearest to the guest are 3 B at 2.09 to 2.14 Å, 3 N at 2.14 to 2.25 Å, 1 B at 2.58 Å and 1 N at 2.59 Å."}, "N": {"r2SCAN_energy_eV": 3.57, "is": "Sb 0.7 Å from a site of B, with a displaced B atom 2.6 Å from it. Nearest to the guest are 4 N at 2.00 to 2.16 Å and 2 B at 2.11 Å."}, "O": {"r2SCAN_energy_eV": 4.1, "is": "Sb 0.7 Å from a site of B, with a displaced N atom 2.9 Å from it. Nearest to the guest are 3 B at 1.96 to 2.16 Å, 3 N at 2.09 to 2.17 Å and 1 B at 2.39 Å."}}, "hops": [{"hop": 1, "between": ["A", "F"], "largest_moves": "N by 1.6 Å", "r2SCAN_energies_along_it_eV": [0.0, 0.82, 2.65, 3.86, 3.49, 2.94, 1.71]}, {"hop": 2, "between": ["F", "G"], "largest_moves": "N by 0.9 Å and N by 0.9 Å", "r2SCAN_energies_along_it_eV": [1.71, 2.01, 2.56, 2.69, 2.16]}, {"hop": 3, "between": ["G", "C"], "largest_moves": "N by 1.0 Å and N by 1.0 Å", "r2SCAN_energies_along_it_eV": [2.16, 3.31, 2.34, 1.04, 0.53]}, {"hop": 4, "between": ["C", "O"], "largest_moves": "B by 1.5 Å and Sb by 0.6 Å", "r2SCAN_energies_along_it_eV": [0.53, 1.6, 3.6, 4.58, 4.2, 4.1]}, {"hop": 5, "between": ["O", "K"], "largest_moves": "B by 0.8 Å and N by 0.6 Å", "r2SCAN_energies_along_it_eV": [4.1, 4.39, 4.26, 3.68, 3.15]}, {"hop": 6, "between": ["K", "N"], "largest_moves": "N by 1.0 Å", "r2SCAN_energies_along_it_eV": [3.15, 4.02, 5.5, 4.79, 3.57]}, {"hop": 7, "between": ["N", "L"], "largest_moves": "B by 0.9 Å", "r2SCAN_energies_along_it_eV": [3.57, 4.08, 4.22, 3.77, 3.31]}, {"hop": 8, "between": ["L", "M"], "largest_moves": "N by 0.9 Å", "r2SCAN_energies_along_it_eV": [3.31, 4.27, 4.5, 3.72, 3.38]}, {"hop": 9, "between": ["M", "H"], "largest_moves": "N by 0.9 Å", "r2SCAN_energies_along_it_eV": [3.38, 3.79, 4.3, 3.05, 2.4]}, {"hop": 10, "between": ["H", "J"], "largest_moves": "B by 1.2 Å", "r2SCAN_energies_along_it_eV": [2.4, 3.1, 4.11, 3.42, 3.37, 3.1]}, {"hop": 11, "between": ["J", "I"], "largest_moves": "B by 2.0 Å", "r2SCAN_energies_along_it_eV": [3.1, 3.35, 4.18, 5.1, 4.19, 2.9, 2.47]}, {"hop": 12, "between": ["B", "I"], "largest_moves": "B by 2.0 Å and Sb by 0.6 Å", "r2SCAN_energies_along_it_eV": [0.15, 1.43, 4.41, 5.52, 5.65, 3.85, 3.39, 2.47], "is_the_highest": true}, {"hop": 13, "between": ["A", "A"], "largest_moves": "B by 1.4 Å", "r2SCAN_energies_along_it_eV": [0.0, 1.8, 1.91, 2.63, 2.65, 2.19, 1.09, 0.0]}], "a_sequence_of_hops_that_repeats": [1, 2, 3, 4, 5, 6, 7, 8, 9, 10, 11, 12, 12, 11, 10, 9, 8, 7, 6, 5, 4, 3, 2, 1, 13], "at_the_highest_saddle": "Nearest to the guest are 4 B at 1.85 to 2.05 Å."}, "r2SCAN_as_relaxed_by_sites_in_the_supercell_eV": {"128": 5.88, "432": 5.65, "128, for the larger cell's form and saddle": 5.73}, "structures": {"about": "The cells are the host's r²SCAN ones. The atoms are those within 4.5 Å of the guest, in Å from it, as r²SCAN relaxed them. The saddle needn't lie beside the lowest form.", "space_group": "F-43m (216)", "conventional_cell_ang": [[3.61, 0.0, 0.0], [0.0, 3.61, 0.0], [0.0, 0.0, 3.61]], "supercell_ang": [[0.0, 10.829, 10.829], [10.829, 0.0, 10.829], [10.829, 10.829, 0.0]], "lowest_form": ["Sb 0.00 0.00 0.00", "N -1.37 1.05 0.82", "N 0.82 1.06 -1.38", "N 0.75 -1.62 0.75", "N -1.21 -1.05 -1.21", "B 1.42 0.60 1.36", "B 1.39 -0.81 1.85", "B 1.64 1.93 -0.33", "B -0.33 1.94 1.66", "B 1.62 -2.09 -0.26", "B 1.62 -0.02 -2.12", "B -2.11 -0.03 1.63", "B -0.29 -2.13 1.60", "B -2.12 1.83 -0.22", "B -0.23 1.83 -2.13", "N 0.60 1.16 2.51", "B -0.24 -1.90 -2.08", "N -1.13 -1.00 2.40", "N 2.56 1.09 0.56", "B -2.09 -1.91 -0.24", "N 2.44 -0.94 -1.12", "N 0.64 2.76 0.63", "B -2.07 -0.05 -2.06", "B 0.20 -0.34 2.95", "N -1.15 2.69 -1.15", "N 0.66 -2.85 -1.20", "N 0.66 -0.95 -2.96", "N -2.96 -0.95 0.66", "N -1.22 -2.88 0.64", "N -2.96 0.86 -1.14", "N -1.15 0.86 -2.96", "B 3.35 -0.01 -0.23", "B -0.26 3.62 -0.26", "B -0.26 -3.72 -0.26", "N 2.60 -1.20 2.58", "B -3.86 -0.05 -0.24", "B -0.24 -0.04 -3.86", "N 2.56 -2.89 0.65", "N 2.51 2.77 -1.21", "N 0.65 -2.94 2.55", "N -1.22 2.78 2.51", "N -2.99 0.87 2.51", "N 2.51 0.87 -3.00", "N -3.00 2.72 0.66", "N 0.66 2.72 -3.00", "B 3.40 1.84 1.55", "B 1.54 1.86 3.40", "N -1.15 -2.77 -2.97", "N -2.97 -2.78 -1.15", "B 1.56 3.62 1.56", "B 3.43 -1.95 1.58", "B 1.59 -1.96 3.43", "N -2.96 -0.95 -2.96", "B -2.03 -1.84 3.36", "B 3.37 -1.85 -2.04", "B 3.39 1.79 -2.07", "B 1.58 -3.75 1.59", "B -2.06 1.78 3.43", "N 4.25 -0.95 0.67", "N 2.48 2.73 2.47", "N 0.71 -1.00 4.28", "B 1.57 3.63 -2.09", "B -2.09 3.62 1.58"], "highest_saddle": ["Sb 0.00 0.00 0.00", "B -1.15 0.62 1.31", "B 1.18 -0.96 -1.17", "B -1.00 1.33 -1.14", "B 1.35 1.23 0.93", "N -1.81 -1.65 -0.19", "N 0.21 -1.65 1.83", "N 0.09 -1.68 -1.98", "N 2.00 -1.68 -0.08", "N -1.81 0.25 -1.95", "N -0.66 1.91 1.76", "N 1.92 0.21 -1.91", "N 2.07 0.18 1.80", "B -0.86 -2.50 -0.99", "N 0.65 2.10 1.78", "B 1.00 -2.50 0.88", "N 0.05 2.11 -1.93", "N -1.93 2.15 -0.16", "B -2.65 -0.70 -0.99", "N 2.04 2.08 -0.11", "B 1.01 -0.69 2.65", "N -2.05 0.28 2.17", "B -0.84 -0.68 -2.81", "B 2.86 -0.71 0.85", "B 0.97 1.13 -2.78", "B -2.83 1.25 0.75", "B 2.84 1.13 -0.99", "B 0.98 2.93 -0.95", "B -1.08 2.99 0.81", "B -1.10 1.17 2.97", "N 0.08 -3.38 -0.06", "N -3.58 0.24 -0.07", "N 0.05 0.28 3.59", "B -2.60 -2.44 0.80", "B -0.79 -2.44 2.62", "N 0.07 0.23 -3.68", "N 3.72 0.22 -0.07", "N 0.04 3.81 -0.02", "B 0.98 -2.54 -2.83", "B 2.84 -2.54 -0.97", "B -2.78 -0.75 2.77", "B 2.81 -0.68 -2.80", "B -2.68 1.14 -2.82", "B 2.87 1.12 2.70", "N -1.72 -3.35 1.73", "B -0.84 2.98 -2.81", "B -2.75 3.01 -1.03", "B 1.15 3.00 2.72", "B 2.86 2.99 0.83", "N -1.74 -3.41 -1.90", "N -3.57 -1.58 1.76", "N 1.91 -3.41 1.76", "N -1.75 -1.58 3.59", "N 1.89 -3.41 -1.88", "N -3.58 -1.57 -1.90", "N 1.91 -1.56 3.59", "N -1.74 -1.58 -3.69", "B -0.82 -4.26 0.84", "N 3.73 -1.60 1.76", "N 1.89 -1.59 -3.70", "N 3.71 -1.59 -1.88", "B 0.98 -4.28 -0.96"]}, "warnings_in_any_run_including_those_set_aside": {"cutoff_below_recommended": "The cutoff of 420 eV is below the recommended 500 eV.", "neb_end_point": "The last end point is at least 0.032 eV higher than another geometry on the same side of the energy maximum, so the barrier from this end point is underestimated.", "barrier_in_doubt": "The path is highest at an end point, so it has no barrier, to the accuracy of force_tolerance.", "lost_moment": "An atom or the cell lost its initial magnetic moment."}, "run_times": ["a first look at one charge, with several r²SCAN relaxations side by side, in our DFT code (129 atoms): 136 s on 16 vCPUs (AMD EPYC).", "a stretch of the search, which is many r²SCAN relaxations and elastic bands, in our DFT code, 7 runs (129 to 433 atoms): 2,192 to 6,449 s each on 16 vCPUs (AMD EPYC).", "r²SCAN single point, in our DFT code, 2 runs (129 atoms): 13 to 15 s each on 16 vCPUs (AMD EPYC).", "r²SCAN single point, at the higher cutoff and on the finer mesh, in our DFT code, 5 runs (433 atoms): 57 to 74 s each on 16 vCPUs (AMD EPYC).", "relaxations in r²SCAN and then in HSE06, in our DFT code, 2 runs (129 atoms): 67 to 68 s each on 16 vCPUs (AMD EPYC).", "elastic bands in r²SCAN and then in HSE06, with their ends' relaxations, in our DFT code, 3 runs (129 atoms): 312 to 472 s each on 16 vCPUs (AMD EPYC).", "HSE06 single point, in our DFT code (129 atoms): 28 s on 16 vCPUs (AMD EPYC).", "r²SCAN single points that test a closed shell against spin-polarised states, in our DFT code (433 atoms): 175 s on 16 vCPUs (AMD EPYC).", "r²SCAN and HSE06 single points that test a closed shell against spin-polarised states, in our DFT code, 2 runs (129 atoms): 123 to 136 s each on 16 vCPUs (AMD EPYC)."]}